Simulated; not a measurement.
{"title": "Dissociative adsorption, on bare Pd(111): AlMe₃ monomer dissociates at its bond to Me", "sort": "dissociative adsorption", "process": "Steps of this sort occur in chemical vapour and atomic layer deposition. These molecules and this surface are one of many combinations that were calculated for comparison, and need not be a working process.", "equation": "AlMe₃ → AlMe₂* + Me*", "notation": "A star marks what is bound to the surface. Me is methyl. AlMe₃ arrives as a monomer. Such compounds can form dimers or chains, and the energies leave out what it takes to part those.", "surface": "bare Pd(111)", "molecules": ["AlMe₃, trimethylaluminium (TMA)"], "series": [{"series": "on several surfaces: AlMe₃ monomer dissociates at its bond to Me", "what_changes": "the surface", "here": "bare Pd(111)"}], "method": {"slab": "The slab was cut from the bulk crystal, with 4 atomic layers. The lowest 2 are held at the bulk's places. The cell has r²SCAN+rVV10's own lattice constants. For this record DFT relaxed all but the 32 held atoms of the slab's 64 (Pd₆₄), in a periodic cell of 11.00 by 11.00 Å at 120° (1.05 nm²) that is 25 Å high.", "dft": "Plane-wave PAW DFT in our DFT code, with a cutoff of 510 eV (around which the plane waves fade out), a 3×3 mesh of k-points shifted from Γ by 0.5 and 0.5 of a step, Gaussian smearing of 0.2 eV and a dipole correction. Each gas is one molecule in a box, at the same cutoff. Structures were converged on r²SCAN+rVV10's own forces, to 0.03 eV/Å unless a doubt says otherwise, by our optimiser, in which a learned potential only chooses the next point. Each energy is then a single point with a search for lower electronic states, magnetic ones included. That search keeps the metal's magnetic order.", "search": "Paths were searched with the potential PET-MAD (PET-MAD-S 1.6, learned from r²SCAN without spin), with D3(BJ) added. From 4 choices of reacting atoms it relaxed 224 poses with the bonds half made, tried to climb from 32 of them to saddles, and drove the bonds from 20 other starts, and found 20 paths, repeats included. The choices were of these sorts: over one Pd atom; with the molecule's Al brought to a Pd atom bonded to nine Pd, and its C to a Pd atom bonded to nine Pd. A second learned potential made 147 further searches for saddles and relaxed 200 poses of the adsorbed gas. 7 of the lowest paths were then tried in DFT. The record gives one that runs downhill from the gas if there is one, and otherwise the lowest, preferring those without side reactions. Each saddle has a negative curvature in DFT, and was followed down on both sides. A lower path, or another reaction altogether, may exist. Any barrier between the gas and the path's start wasn't searched for in DFT.", "zero_point_terms": "They are harmonic, from the vibrations of 15 atoms at and around the reacting bonds, with all the others held. Each is for r²SCAN+rVV10's own states, and needn't suit a method whose value is between others."}, "known_errors": ["This sort of step missed our check against measurements. Against 10 barriers from the gas to the dissociation of H₂, CH₄ and NH₃ on elemental metals, derived from experiments, r²SCAN+rVV10 was off by 0.34 eV on average (55% of their mean size), and too low in 9. Of 24 differences over 0.3 eV between those cases, r²SCAN+rVV10 had the right sign in 24, and was off by 0.26 eV (35%) on average. Most of the references are for a rigid face, where ours relaxes. That of H₂ on Ru is on the way in from the gas, where ours is a later saddle. No precursor was checked.", "In 97 random steps of this kind, searched with one potential, a second search with twice the tries found a path more than 0.1 eV lower, or one with no barrier, in 16, where barriers averaged 0.9 eV. Three slower ones hadn't ended, and neither search can find a mechanism that wasn't among its routes.", "On our structures, mostly of non-metals, VASP's single points repeated 133 of r²SCAN+rVV10's barriers to 0.008 eV on average (1% of their mean size), and 159 reaction energies to 0.012 eV (1%). A finer k-mesh moved such values by under 0.01 eV on average (under 1%), and by 0.17 eV at most.", "Energies are electronic ones, extrapolated to no smearing, with no zero-point, thermal or entropy terms and no spin–orbit coupling. They hold for this slab and coverage, and the slab's size wasn't varied for this case."], "doubts": ["Some of these results are doubtful; see the notes after them."], "reacting_bonds": {"site_and_mechanism": "with the molecule's Al brought to a Pd atom bonded to nine Pd, and its C to a Pd atom bonded to nine Pd", "bonds_to_break": ["Al65–C70"], "pairs_that_the_search_drew_together": ["Al65–Pd53", "C70–Pd52"]}, "outcome": "One saddle was found on the path.", "values": [{"quantity": "barrier", "definition": "The energy of the saddle less that of the path's start.", "eV": {"r²SCAN+rVV10": 0.07, "rev-vdW-DF2": 0.04, "RPBE": 0.02}, "agreement": "The slab's 2 methods with dispersion span 0.03 eV.", "zero_point_term_to_add_eV": {"r²SCAN+rVV10": -0.01}}, {"quantity": "saddle's energy from the gas", "definition": "The energy of the saddle less that of the reactants apart. It's negative where the saddle lies below the gas's level.", "eV": {"r²SCAN+rVV10": -2.13, "rev-vdW-DF2": -1.92, "RPBE": -0.52}, "zero_point_term_to_add_eV": {"r²SCAN+rVV10": 0.04}}, {"quantity": "reverse barrier", "definition": "The energy of the saddle less that of the path's end.", "eV": {"r²SCAN+rVV10": 0.29, "rev-vdW-DF2": 0.3, "RPBE": 0.3}, "agreement": "The slab's 2 methods with dispersion span 0.01 eV, or 3% of r²SCAN+rVV10's value.", "zero_point_term_to_add_eV": {"r²SCAN+rVV10": -0.01}}, {"quantity": "adsorption energy", "definition": "The energy of the path's start less that of the reactants apart. It's negative where the gas binds, before it reacts. Only places near the reacting sites were searched.", "eV": {"r²SCAN+rVV10": -2.2, "rev-vdW-DF2": -1.96, "RPBE": -0.54}, "zero_point_term_to_add_eV": {"r²SCAN+rVV10": 0.04}}, {"quantity": "reaction energy", "definition": "The energy of the path's end less that of the reactants apart. It's negative where the step releases energy. The product is the minimum in which this path ends, and may not be the lowest.", "eV": {"r²SCAN+rVV10": -2.42, "rev-vdW-DF2": -2.23, "RPBE": -0.83}, "zero_point_term_to_add_eV": {"r²SCAN+rVV10": 0.05}}], "rate_constants": {"about": "log₁₀ of rates in s⁻¹ over one saddle at one site, by harmonic transition-state theory. Each takes its method's energies, and r²SCAN+rVV10's quantum vibrations of the atoms that the zero-point terms cover, with those under 50 cm⁻¹ raised to that. The spread is that of the methods with dispersion. It isn't the whole error, since tunnelling, other paths, anharmonic motion and the other atoms' entropy are left out. None is given where a barrier is too low for the theory, or from a molecule that the method binds by under 3kT. They haven't been checked against measurements, and aren't rates of growth or etching.", "tables": [{"of": "From the path's start over the saddle. The molecule can desorb instead, so this doesn't rank gases by how readily they react.", "rates": [{"celsius": 100, "log10_per_second": {"r²SCAN+rVV10": 11.7, "rev-vdW-DF2": null, "RPBE": null}}, {"celsius": 200, "log10_per_second": {"r²SCAN+rVV10": 11.9, "rev-vdW-DF2": null, "RPBE": null}}, {"celsius": 300, "log10_per_second": {"r²SCAN+rVV10": 12.1, "rev-vdW-DF2": null, "RPBE": null}}, {"celsius": 400, "log10_per_second": {"r²SCAN+rVV10": 12.2, "rev-vdW-DF2": null, "RPBE": null}}]}, {"of": "Backwards from the path's end over the saddle.", "rates": [{"celsius": 100, "log10_per_second": {"r²SCAN+rVV10": 8.5, "rev-vdW-DF2": 8.4, "RPBE": 8.4}, "spread_in_decades": 0.1}, {"celsius": 200, "log10_per_second": {"r²SCAN+rVV10": 9.3, "rev-vdW-DF2": 9.2, "RPBE": 9.2}, "spread_in_decades": 0.1}, {"celsius": 300, "log10_per_second": {"r²SCAN+rVV10": 9.9, "rev-vdW-DF2": 9.8, "RPBE": 9.8}, "spread_in_decades": 0.1}, {"celsius": 400, "log10_per_second": {"r²SCAN+rVV10": 10.2, "rev-vdW-DF2": 10.2, "RPBE": 10.2}, "spread_in_decades": 0.0}]}]}, "notes": ["A separate search over sites and conformers found no product of this equation alone that lies more than 0.05 eV below this path's.", "In rev-vdW-DF2 the atoms' moments differ much from r²SCAN+rVV10's in the surface before the step, the path's start, the saddle and the path's end.", "In RPBE the atoms' moments differ much from r²SCAN+rVV10's in the surface before the step, the path's start, the saddle and the path's end."], "states": {"about": "All of these are r²SCAN+rVV10's, unless a key names another method. An atom's number is its place in the cell, and a bonded neighbour is any atom within about 1.3 times the sum of the covalent radii, which at a saddle can be a mere contact. Energies count from the surface before the step, with any arriving gas far away. An imaginary wavenumber is from DFT's curvature along a direction that the optimiser's model gave, so its size is a lower limit. Atoms' moments are Hirshfeld's. Where a molecule has no bound empty level, its LUMO is a state of its box. A d band's centre is taken from 10 eV below the Fermi level to 5 eV above. The dipole is the whole cell's, and is positive where its positive end is on top.", "in_order": [{"state": "the surface before the step", "is": "a minimum", "bonded_neighbours_Å": {"Pd52": "9 Pd at 2.75 to 2.76", "Pd53": "9 Pd at 2.75 to 2.76"}, "bader_charges_e": {"Pd52": -0.04, "Pd53": -0.04}, "moments_muB": {"cell": 25.02, "Pd52": 0.33, "Pd53": 0.33}, "work_function_eV": 5.27, "d_band_centres_from_the_fermi_level_eV": {"Pd52": -1.93, "Pd53": -1.94}, "cell's_moment_by_method_muB": {"r²SCAN+rVV10": 25.0, "rev-vdW-DF2": 0.0, "RPBE": 0.0}, "dipole_e_Å": 0.0}, {"state": "the arriving gas", "is": "a molecule of AlC₃H₉", "lengths_Å": {"Al65–C70": 1.95}, "bonded_neighbours_Å": {"Al65": "C66 1.95, C70 1.95, C74 1.95", "C70": "H71 1.09, H72 1.09, H73 1.10, Al65 1.95"}, "bader_charges_e": {"Al65": 2.35, "C70": -0.75}, "homo_lumo_gap_eV": {"r²SCAN+rVV10": 5.74}}, {"state": "the path's start", "is": "a minimum", "energy_eV": -2.2, "lengths_Å": {"Al65–C70": 2.28, "Al65–Pd53": 2.41, "C70–Pd52": 2.14}, "bonded_neighbours_Å": {"Pd52": "C70 2.14, Al65 2.46, 9 Pd at 2.73 to 2.89", "Pd53": "Al65 2.41, 9 Pd at 2.71 to 2.85", "Al65": "C66 1.95, C70 2.28, C74 2.30, Pd53 2.41, Pd49 2.46, Pd52 2.46", "C70": "H72 1.09, H73 1.10, H71 1.10, Pd52 2.14, Al65 2.28"}, "bader_charges_e": {"Pd52": -0.14, "Pd53": -0.41, "Al65": 2.29, "C70": -0.4, "sum over the atoms from the gas": 0.9}, "moments_muB": {"cell": 22.97, "Pd52": 0.08, "Pd53": 0.17, "Al65": -0.01, "C70": 0.0}, "work_function_eV": 4.6, "dipole_e_Å": 0.39, "other_bonds_since_the_reactants": "Pd49–Al65, Pd49–C74 and Pd52–Al65 formed"}, {"state": "the saddle", "is": "a saddle", "energy_eV": -2.13, "lengths_Å": {"Al65–C70": 2.96, "Al65–Pd53": 2.33, "C70–Pd52": 2.06}, "imaginary_wavenumber_per_cm": 88, "bonded_neighbours_Å": {"Pd52": "C70 2.06, 9 Pd at 2.75 to 2.94, Al65 2.83", "Pd53": "Al65 2.33, 9 Pd at 2.68 to 2.94", "Al65": "C66 1.94, C74 2.22, Pd53 2.33, Pd49 2.39, Pd52 2.83, Pd54 3.02", "C70": "H72 1.09, H71 1.09, H73 1.09, Pd52 2.06"}, "bader_charges_e": {"Pd52": -0.01, "Pd53": -0.53, "Al65": 2.21, "C70": -0.16, "sum over the atoms from the gas": 0.99}, "moments_muB": {"cell": 22.69, "Pd52": 0.06, "Pd53": 0.14, "Al65": -0.01, "C70": -0.01}, "work_function_eV": 4.61, "dipole_e_Å": 0.38, "other_bonds_since_the_reactants": "Pd49–Al65, Pd49–C74 and Pd54–Al65 formed"}, {"state": "the path's end", "is": "a minimum", "energy_eV": -2.42, "lengths_Å": {"Al65–C70": 3.88, "Al65–Pd53": 2.4, "C70–Pd52": 2.04}, "bonded_neighbours_Å": {"Pd52": "C70 2.04, 9 Pd at 2.72 to 2.87", "Pd53": "Al65 2.40, 9 Pd at 2.72 to 2.85", "Al65": "C66 1.95, C74 2.33, Pd54 2.38, Pd53 2.40, Pd49 2.48", "C70": "H71 1.09, H72 1.09, H73 1.09, Pd52 2.04"}, "bader_charges_e": {"Pd52": 0.08, "Pd53": -0.44, "Al65": 2.21, "C70": -0.12, "sum over the atoms from the gas": 1.1}, "moments_muB": {"cell": 22.38, "Pd52": 0.08, "Pd53": 0.13, "Al65": -0.02, "C70": -0.01}, "work_function_eV": 4.64, "dipole_e_Å": 0.36, "other_bonds_since_the_reactants": "Pd49–Al65, Pd49–C74 and Pd54–Al65 formed"}]}, "structures": {"about": "Positions in Å of the reacting groups and the atoms that hold them, with the vacuum along +z. The slab is periodic in its plane, so two bonded atoms may be printed a cell apart. The minima and saddles are r²SCAN+rVV10's.", "the path's start": "Pd49 -0.04 6.38 12.91; Pd52 1.38 3.91 12.92; Pd53 2.80 6.37 12.71; Pd54 1.39 8.75 12.74; Al65 1.56 5.66 14.65; C66 2.44 6.19 16.30; H67 2.53 7.28 16.35; H68 3.44 5.77 16.35; H69 1.89 5.86 17.20; C70 1.34 3.41 14.99; H71 0.68 3.92 15.72; H72 2.33 3.29 15.44; H73 0.88 2.42 14.88; C74 -0.52 6.57 14.98; H75 -0.38 5.76 15.71; H76 -0.17 7.51 15.42; H77 -1.61 6.63 14.88", "the saddle": "Pd49 -0.10 6.36 12.89; Pd52 1.39 3.97 12.99; Pd53 2.83 6.34 12.66; Pd54 1.39 8.69 12.79; Al65 1.55 6.28 14.61; C66 2.31 6.39 16.40; H67 2.32 7.43 16.73; H68 3.34 6.03 16.40; H69 1.74 5.80 17.13; C70 1.45 3.34 14.94; H71 0.59 3.75 15.48; H72 2.39 3.64 15.40; H73 1.38 2.25 14.96; C74 -0.62 6.54 15.00; H75 -0.52 5.67 15.65; H76 -0.33 7.45 15.54; H77 -1.69 6.64 14.80", "the path's end": "Pd49 -0.02 6.34 12.95; Pd52 1.40 3.92 12.89; Pd53 2.79 6.32 12.75; Pd54 1.38 8.79 12.72; Al65 1.59 7.31 14.57; C66 2.19 7.63 16.39; H67 1.48 8.26 16.94; H68 3.15 8.15 16.37; H69 2.31 6.70 16.95; C70 1.58 3.45 14.86; H71 0.57 3.40 15.26; H72 2.17 4.25 15.32; H73 2.09 2.49 15.01; C74 -0.47 6.31 15.02; H75 0.18 5.71 15.67; H76 -0.70 7.27 15.50; H77 -1.41 5.76 14.95"}, "notes_on_the_results": {"doubts": ["r²SCAN+rVV10 makes this slab magnetic, which is probably an artefact of the functional, and an adsorbate that quenches its moments pays for that."]}, "run_times": ["search for the step's paths with the learned potential PET-MAD and D3(BJ) (77 atoms): 2,073 s on 16 vCPUs (AMD EPYC).", "first guesses at the step's saddles with the learned potential PET-MAD and D3(BJ) (77 atoms): 407 s on 16 vCPUs (AMD EPYC).", "searches for saddles and their ends with a learned potential, and not DFT, 3 runs (77 atoms): 10 to 123 s each on one shared H100.", "turning groups about their bonds, with no energies: 2 s on 4 vCPUs (AMD EPYC).", "relaxations with a learned potential, and not DFT, 2 runs (77 atoms): 37 to 52 s each on one shared H100.", "checks of the proposed structures with the learned potential PET-MAD and D3(BJ), 2 runs (77 atoms): 19 to 65 s each on 8 vCPUs (AMD EPYC, Intel Xeon).", "r²SCAN+rVV10 relaxation in our DFT code, with the learned potential PET-MAD choosing the steps (64 atoms): 382 s on 16 vCPUs (AMD EPYC).", "r²SCAN+rVV10 single point in our DFT code, with a search for lower electronic states (64 atoms): 393 s on 16 vCPUs (AMD EPYC).", "r²SCAN+rVV10 relaxation of a molecule in our DFT code, with the learned potential PET-MAD choosing the steps (13 atoms): 20 s on 8 vCPUs (AMD EPYC).", "r²SCAN+rVV10 single point of a molecule in our DFT code, with a search for lower electronic states (13 atoms): 33 s on 8 vCPUs (AMD EPYC).", "r²SCAN+rVV10 search for saddles and their ends in our DFT code, with the learned potential PET-MAD choosing the steps (77 atoms): 5,378 s on 32 vCPUs (AMD EPYC).", "r²SCAN+rVV10 single point in our DFT code, with a search for lower electronic states, 10 runs (77 atoms): 202 to 531 s each on 32 vCPUs (AMD EPYC, Intel Xeon).", "r²SCAN+rVV10 relaxation in our DFT code, with the learned potential PET-MAD choosing the steps, 7 runs (77 atoms): 288 to 1,353 s each on 32 vCPUs (AMD EPYC, Intel Xeon).", "search for the lowest product with the learned potential PET-MAD and D3(BJ) (77 atoms): 502 s on 16 vCPUs (AMD EPYC).", "rev-vdW-DF2 single point of a molecule in our DFT code, with a search for lower electronic states (13 atoms): 16 s on 8 vCPUs (AMD EPYC).", "RPBE single point of a molecule in our DFT code, with a search for lower electronic states (13 atoms): 9 s on 8 vCPUs (AMD EPYC).", "rev-vdW-DF2 single point in our DFT code, with a search for lower electronic states (64 atoms): 438 s on 16 vCPUs (Intel Xeon).", "RPBE single point in our DFT code, with a search for lower electronic states (64 atoms): 645 s on 16 vCPUs (Intel Xeon).", "rev-vdW-DF2 single points on 3 structures in our DFT code, with a search for lower electronic states (77 atoms): 496 s on 32 vCPUs (Intel Xeon).", "RPBE single points on 3 structures in our DFT code, with a search for lower electronic states (77 atoms): 401 s on 32 vCPUs (AMD EPYC).", "r²SCAN+rVV10 force constants by finite differences in our DFT code, 3 runs (77 atoms): 3,278 to 5,349 s each on 32 vCPUs (AMD EPYC, Intel Xeon).", "r²SCAN+rVV10 force constants by finite differences in our DFT code (13 atoms): 259 s on 8 vCPUs (AMD EPYC).", "r²SCAN+rVV10 force constants by finite differences in our DFT code (64 atoms): 1,353 s on 16 vCPUs (Intel Xeon)."]}